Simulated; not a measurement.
{"formula": "Sc2Se2S", "space_group": "C2/m", "property": "vacancy", "of": {"defect": "Sc vacancy", "site": ["Sc", "2d", 0, 0.5, 0.5], "charge": 0}, "method": {"name": "r²SCAN supercell, relaxed in a fixed cell", "program": "dft", "known_error": "In 25 pure metals the vacancy's energy was 0.3 eV from the measured one on average and up to 1.1 eV off, and five vacancies other than O's in compounds with a gap were 0.2 to 1.1 eV too low; no alloy or metallic compound was checked, and of magnetic compounds only two oxides, whose O vacancies were 0.3 and 0.9 eV too high."}, "notes": ["It is in a supercell of 60 atoms that repeats every 11.5 Å.", "In the compound the chemical potential of Sc is at most its element's, and wherever it is lower, the vacancy costs less by as much.", "This functional tends to spread holes that may really be localised, with a distortion and a deep level, and no starting structure was made to localise a single one.", "Only the neutral defect was calculated, though in a crystal with a gap a charged one may cost less.", "An element's sites are numbered in the order in which the structure lists them."], "caution": "Some of these results are doubtful; see the notes after them.", "values": {"formation_energy_with_its_atom_put_in_its_element_eV": 7.48, "the_same_with_no_atom_moved_eV": 8.07, "element_as": "hcp Sc (space group P6_3/mmc, ferromagnetic in r²SCAN, unlike the real metal; the moments lower that metal by about 40 meV per Sc atom)", "change_of_net_moment_muB": null}, "structure": {"cell": {"a": 6.524, "b": 11.458, "c": 6.487, "beta": 107.19}, "sites": [["Sc", "2a", 0, 0, 0], ["Sc", "2d", 0, 0.5, 0.5], ["Sc", "4g", 0, 0.3376, 0], ["Se", "8j", 0.2422, 0.164, 0.252], ["S", "4i", 0.2746, 0, 0.7685]], "relaxed_in": "r²SCAN", "starting_structure": "a calculated one, made by putting other elements into a structure from the Materials Project or the Crystallography Open Database and relaxing it with the learned potential PET-OMat"}, "ground_state": {"method": "r²SCAN", "program": "dft", "energy_above_hull_meV_per_atom": 8, "magnetic_order": "none"}, "notes_on_the_results": {"notes": ["Of the sites that DFT relaxed, the cheapest is Sc2.", "Relaxing moves the nearest atoms: 2 S by 0.11 Å outwards; 4 Se by 0.07 Å outwards.", "It has no moment in this cell, where both spins share an odd number of electrons equally, though a lone vacancy would have at least one unpaired. The crystal's gap in r²SCAN is 1.01 eV, and the vacancy leaves 3.0 holes in the valence band or near it. Electrons or holes crowd the band of so small a cell, and an estimate of that, 0.36 eV, has been taken off the energy. Even so, the vacancy's energy can lie 0.5 eV from a lone one's.", "A learned potential (PET-OMat) gave DFT its first guesses. It also pushed the atoms around this vacancy to look for other minima, and the lowest that it reached in that way led DFT to the same energy as another starting structure. 19 further starting structures for DFT had a new bond between two of the vacancy's anions, or one anion moved into the empty site. Those gave no clearly lower form. Also relaxed: Sc3 from a pushed guess, 0.10 eV higher, but 0.15 eV lower without our estimates for crowded bands (its largest move is S's 0.74 Å and its shortest new contact is S–S at 2.11 Å); Sc3 from a starting structure with an anion in the empty site, 0.32 eV higher (its largest move is Se's 1.04 Å and its shortest new contact is S–Se at 2.27 Å); Sc1 from its first guess, 0.32 eV higher (its largest move is S's 0.17 Å); Sc1 from a pushed guess, 0.32 eV higher; Sc1 from a starting structure with bonded anions, 0.43 eV higher; Sc2 from a starting structure with bonded anions, 0.45 eV higher; Sc3 from its first guess, 0.51 eV higher; Sc3 from a starting structure with bonded anions, 0.73 eV higher; Sc1 from a starting structure with bonded anions, 0.77 eV higher; Sc3 from a starting structure with an anion in the empty site, 0.78 eV higher; Sc3 from a starting structure with bonded anions, 1.02 eV higher; Sc3 from a starting structure with bonded anions, 1.11 eV higher; and 2 more. A hybrid might put the form with bonded anions lowest, since a functional without exact exchange favours holes that are spread out. HSE with 34.5% exact exchange and spin–orbit coupling puts the Te–Te pair of CdTe's Cd vacancy 0.52 eV under the tetrahedral form (Kavanagh et al., arXiv:2103.00984).", "The remaining notes are on the crystal's structure and ground state.", "At its size, the gap in r²SCAN is typically 20 to 40% too narrow, by our tests, and can be under half the real one."]}, "run_times": {"this_property": ["The learned potential PET-OMat, relaxations of a supercell with a vacancy (59 atoms, 3 defect positions): 31 s on 16 vCPUs (Intel Xeon).", "r²SCAN relaxation in a fixed cell, 33 runs (6 k-points): from 19 s (59 atoms, 5 steps) to 2.9 min (59 atoms, spin-polarised, 5 steps) on 16 vCPUs, summing to 43 min.", "r²SCAN single point, 55 runs (59 atoms): from 18 s (6 k-points) to 3.1 min (6 k-points, spin-polarised) on 16 vCPUs, summing to 53 min.", "r²SCAN single point, 2 runs (10 atoms): 9 s (36 k-points) and 31 s (90 k-points) on 4 vCPUs (Intel Xeon).", "Together these used 26 vCPU-hours.", "Its runs, timed or not, include those on the perfect crystal, but not any shared ones behind its element's energy."]}}